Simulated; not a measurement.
{"formula": "Sc3Fe", "space_group": "Cmcm", "property": "magnetic moments under pressure", "method": {"name": "r²SCAN, from cells of slightly less and more volume with the shape and atoms relaxed, at 0 K", "program": "dft", "known_error": "In our tests of r²SCAN on three strongly magnetic metals, the net moment's fall with pressure was within 12% of the measured one in two of them, but three times too small in YFe₂, and in 29 crystals whose d ln m/d ln V was 1 or more, another meta-GGA found no magnetic order in half, and typically differed by a factor of two in the rest."}, "notes": ["The remaining notes are on the crystal's structure and ground state.", "r²SCAN puts the magnetic metals Cr, Fe and Co too low in energy beside many of their compounds, so one that has been made can seem unstable, most of all where that element is among its competing phases.", "r²SCAN can give a metal moments that are too large, or that the real one lacks, and can choose the wrong order."], "caution": "The crystal's structure or ground state is in some doubt; see the notes after the results.", "structure": {"cell": {"a": 3.487, "b": 11.304, "c": 8.444}, "sites": [["Sc", "4c", 0, 0.0673, 0.25], ["Sc", "8f", 0, 0.3581, 0.0613], ["Fe", "4c", 0, 0.7416, 0.25]], "relaxed_in": "r²SCAN", "starting_structure": "a calculated one from the Alexandria database"}, "values": {"log_moment_slope_with_log_volume": 1.23, "hydrostatic_bulk_modulus_GPa": 60.8}, "ground_state": {"method": "r²SCAN", "program": "dft", "energy_above_hull_meV_per_atom": 80, "magnetic_order": "antiferromagnetic"}, "notes_on_the_results": {"notes": ["With 2% less and more volume (steps of 0.02 in ln V), and the shape and atoms relaxed, in the same magnetic order, the pressure changes by +1.26 and −1.17 GPa, which is a bulk modulus of 60.8 GPa. Each 1% of volume changes a by 0.28%, b by 0.40% and c by 0.32%.", "The integral of the spin density's size, which is 1.04 μB per atom, changes by −2.55% when squeezed and by +2.39% when stretched, so d ln m/d ln V is 1.23.", "The remaining notes are on the crystal's structure and ground state.", "Against the structure on which the magnetic orders were first compared, the lowest one's relaxation strains the crystal by up to 3.0%."]}, "run_times": {"this_property": ["r²SCAN relaxation in a fixed cell, 8 runs (8 atoms, 576 k-points, spin-polarised): from 59 s (2 steps) to 2.0 min (3 steps) on 16 vCPUs (Intel Xeon), summing to 12 min."]}}